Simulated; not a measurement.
{"formula": "MgMo2O7", "space_group": "P2_1", "property": "orbital make-up of the electronic states", "method": {"name": "r²SCAN, with Löwdin's projections of the states", "program": "our DFT code", "known_error": "In our tests on 61 crystals, our DFT code and VASP agreed within 0.05 eV on a centre and 1 point on a share nine times in ten, but another choice of orbitals often changes a share by 10 to 60% of itself, and typically moves a centre by 0.1 eV, or by 0.3 for an early metal's d and 0.7 for a metal's p."}, "notes": ["Our DFT code projects the states on free atoms' orbitals, made orthogonal by Löwdin's method, and our own script averages over energy, so counts and shares are approximate.", "A shell's centre is the mean energy of the middle 80% of its filled states, over all its element's atoms, and its marks are the means around their 10% and 90% points. Its count includes its share of the bonds, so a formally empty shell has one too.", "What a shell has below the lowest energy that is counted, as in the 2s bands of N, O and F, is left out, so its count can be short.", "Energies are from the valence-band top, and states are counted down to −12 eV. A shell may have gaps between its marks, so its centre is a mean and needn't be a level. Weight in a distant band can pull a mark far out, and the centre too.", "The shares of the highest filled and the lowest empty state are means over any states that are degenerate with them. Those within 0.3 eV can differ, since a flatter band nearby can outweigh that state.", "The rest of the states lies in shells that aren't named, such as most elements' outer s, or in no orbital, as between the atoms. Most metals' empty p shells aren't projected on, so their neighbours' counts and shares take in part of that weight.", "The remaining notes are on the crystal's structure and ground state.", "In a wide-gap oxide of Ti, V, Nb, Ta, Mo or W, the gap in r²SCAN is typically 0 to 15% below the measured edge of absorption, by our tests."], "caution": "The crystal's structure or ground state is in some doubt; see the notes after the results.", "structure": {"cell": {"a": 6.824, "b": 6.564, "c": 7.281, "beta": 102.82}, "sites": [["Mg", "2a", 0.03, 0, 0.1012], ["Mo", "2a", 0.0915, 0.4927, 0.3444], ["Mo", "2a", 0.4431, 0.4013, 0.7664], ["O", "2a", 0.0199, 0.3087, 0.1625], ["O", "2a", 0.0788, 0.7163, 0.2144], ["O", "2a", 0.0777, 1.0094, 0.5148], ["O", "2a", 0.2562, 0.4794, 0.8806], ["O", "2a", 0.3286, 0.0278, 0.1458], ["O", "2a", 0.342, 0.454, 0.5043], ["O", "2a", 0.4769, 0.1467, 0.7914]], "relaxed_in": "r²SCAN", "starting_structure": "a calculated one from the Alexandria database"}, "values": {"filled_shells": {"Mo 4d": {"electrons_per_atom": 3.4, "centre_eV": -3.56, "lower_mark_eV": -4.8, "upper_mark_eV": -2.2}, "O 2p": {"electrons_per_atom": 4.8, "centre_eV": -1.93, "lower_mark_eV": -4.3, "upper_mark_eV": -0.2}}, "shares_within_0.3_eV_of_the_valence_band_top_percent": {"O 2p": 97, "Mo 4d": 1, "the rest": 2}, "shares_within_0.3_eV_of_the_conduction_band_bottom_percent": {"Mo 4d": 58, "O 2p": 36, "the rest": 6}, "shares_of_the_highest_filled_state_percent": {"O 2p": 97, "Mo 4d": 1, "the rest": 2}, "shares_of_the_lowest_empty_state_percent": {"Mo 4d": 57, "O 2p": 36, "the rest": 7}}, "ground_state": {"method": "r²SCAN", "program": "our DFT code", "energy_above_hull_meV_per_atom": 100, "magnetic_order": "none"}, "notes_on_the_results": {"notes": ["The remaining notes are on the crystal's structure and ground state.", "The crystal's relaxation moved far from the starting structure.", "Another structure of this formula, a measured one (COD 2106441) in space group P2_1/c, lies 94 meV per atom below the crystal."]}, "run_times": {"this_property": ["Our DFT code, r²SCAN single point with density of states (20 atoms, 4×4×4 k-mesh, 648-point k-mesh for the density of states): 69 s on 16 vCPUs (AMD EPYC)."]}}